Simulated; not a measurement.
{"formula": "La5MgAl4", "space_group": "P4/mmm", "property": "Bader charges", "method": {"name": "r²SCAN, with Bader's analysis of the density", "program": "our DFT code", "known_error": "In our tests on over 100 crystals, our DFT code's and VASP's mean charges of an element differed by 0.01 e in the median, and by about 0.3 e at most, in perchlorates, where our DFT code's match a calculation with all the electrons."}, "notes": ["Sites are numbered by element in the order of the structure's list, and are given only where an element's atoms differ by 0.05 e or more.", "A Bader charge is not an oxidation state: in a salt it's usually smaller, and in an alloy it also counts how the atoms share the space.", "Our own script averages the atoms' charges, and gives any maximum of the density on a bond between two like atoms of a non-metal or metalloid to those atoms.", "Electrons between the atoms, as in an electride, count as an atom's unless the density has a maximum there."], "caution": "The crystal's structure or ground state is in some doubt; see the notes after the results.", "values": {"mean_charges_e": {"La": 1.04, "Mg": -0.45, "Al": -1.18}, "charges_of_unlike_sites_e": {"La1": 1.1, "La2": 1.1, "La3": 0.94, "Al1": -1.11, "Al2": -1.26}, "mean_basin_volumes_Å3": {"La": 26.6, "Mg": 28.6, "Al": 30.9}}, "structure": {"cell": {"a": 3.827, "c": 19.476}, "sites": [["La", "1a", 0, 0, 0], ["La", "2g", 0, 0, 0.1949], ["La", "2g", 0, 0, 0.3888], ["Mg", "1d", 0.5, 0.5, 0.5], ["Al", "2h", 0.5, 0.5, 0.0971], ["Al", "2h", 0.5, 0.5, 0.2948]], "relaxed_in": "r²SCAN", "starting_structure": "a calculated one from the Alexandria database"}, "ground_state": {"method": "r²SCAN", "program": "our DFT code", "energy_above_hull_meV_per_atom": 70, "magnetic_order": "ferromagnetic", "kind_of_order_is_decided_in_this_method": false}, "notes_on_the_results": {"notes": ["The remaining notes are on the crystal's structure and ground state.", "The magnetic order is undecided, since no order with opposed spins was tried. DFT often gives a metal weak moments that the real one lacks, so this one's may not be real."]}, "run_times": {"this_property": ["Our DFT code, r²SCAN single point with Bader charges (10 atoms, 324 k-points, spin-polarised): 27 s on 16 vCPUs (AMD EPYC)."]}}